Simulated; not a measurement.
{"formula": "CaIn6Sn2", "space_group": "P-3m1", "property": "plasma frequency and Fermi velocity", "method": {"name": "r²SCAN", "program": "The DFT code and BoltzTraP2 26.3.1", "known_error": "In our tests on 28 metals, its plasma frequencies missed the measured ones by 13% in the median and were mostly too high, most of all in the magnets Fe and FeSn, at 1.7 and 2.6 times the measured."}, "notes": ["BoltzTraP2 interpolated the bands from 2004 irreducible k-points. The sums over the Fermi surface are at 300 K, without spin–orbit coupling. The plasma frequency is Drude's, unscreened. All electrons are taken to have one mean free path λ, which isn't calculated. Correlations that make electrons heavier are left out.", "The remaining notes are on the crystal's structure and ground state.", "r²SCAN puts grey tin, the reference for Sn, about 0.1 eV per atom too far below white tin, the metal (against the real difference in Mehl et al., arXiv:2010.07168). So a metal's formation energy can be about 0.1 eV too high for each Sn atom, as our fit to measured intermetallics also finds, with a wide scatter. That changes its energy above the hull only where elemental Sn is a competing phase."], "structure": {"cell": {"a": 5.378, "c": 9.604}, "sites": [["Ca", "1a", 0, 0, 0], ["In", "2c", 0, 0, 0.3428], ["In", "2d", "1/3", "2/3", 0.173], ["In", "2d", "1/3", "2/3", 0.5075], ["Sn", "2d", "1/3", "2/3", 0.8214]], "relaxed_in": "r²SCAN", "starting_structure": "a calculated one from the Alexandria database"}, "values": {"plasma_frequency_eV": 5.7, "rms_fermi_velocity_1e5_m_per_s": 8.84, "resistivity_times_mean_free_path_1e-16_ohm_m2": 15.1, "lowest_plasma_frequency_eV": 3.61, "highest_plasma_frequency_eV": 6.49, "resistivity_times_mean_free_path_along_best_axis_1e-16_ohm_m2": 12.0, "resistivity_times_mean_free_path_along_worst_axis_1e-16_ohm_m2": 30.7}, "ground_state": {"method": "r²SCAN", "program": "dft", "energy_above_hull_meV_per_atom": 65, "magnetic_order": "none"}, "notes_on_the_results": {"notes": ["The plasma frequency is 6.49 eV in the ab plane and 3.61 along c, with a root mean square of 5.70. On their own k-mesh, these sums have 0.42 states per eV and atom at the Fermi level.", "The resistivity times λ is 12.0 × 10⁻¹⁶ Ω m² in the ab plane and 30.7 along c, with a harmonic mean of 15.1."]}, "run_times": {"this_property": ["r²SCAN single point with band energies (9 atoms, 243 k-points, bands at 44 k-points): 18 s on 4 vCPUs (AMD EPYC).", "r²SCAN single point with band energies, 8 runs (9 atoms, 243 k-points): from 11 s (bands at 107 k-points) to 50 s (bands at 2,004 k-points) on 16 vCPUs (AMD EPYC), summing to 2.5 min.", "BoltzTraP2, band interpolation and Boltzmann transport, 5 runs (9 atoms, 9 bands): from 8 s (44 irreducible k-points) to 40 s (2,004 irreducible k-points) on 4 vCPUs (AMD EPYC), summing to 1.7 min.", "Together these used 49 vCPU-minutes."]}}